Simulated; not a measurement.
{"formula": "Ag2GeS3", "space_group": "Cc", "property": "effective masses", "method": {"name": "r²SCAN without spin–orbit coupling or phonons, as the bare bands' conductivity masses, averaged over each edge's carriers at 300 K", "program": "The DFT code and BoltzTraP2 26.3.1"}, "notes": ["A carrier's mass is the harmonic mean over directions.", "The distance to the next band is the least at one k-point, among the states within 0.1 eV of the edge.", "The remaining notes are on the crystal's structure and ground state.", "r²SCAN puts Cu's and Ag's filled d levels too high, so such a compound's gap is typically 0.6 to 1.1 eV too narrow, and can close."], "caution": "Some of these results are doubtful; see the notes after them.", "structure": {"cell": {"a": 6.739, "b": 12.374, "c": 6.636, "beta": 105.4}, "sites": [["Ag", "4a", 0, 0.0972, 0], ["Ag", "4a", 0.0209, 0.2593, 0.511], ["Ge", "4a", 0.475, 0.0804, 0.4804], ["S", "4a", 0.1058, 0.4335, 0.3431], ["S", "4a", 0.125, 0.2754, 0.9026], ["S", "4a", 0.1405, 0.0812, 0.3999]], "relaxed_in": "r²SCAN", "starting_structure": "a calculated one from the Open Quantum Materials Database"}, "values": {"electron_mass_mₑ": 0.18, "electron_masses_by_direction_mₑ": {"along c": 0.15, "along b": 0.19, "normal to the bc plane": 0.22}, "electron_density_of_states_mass_mₑ": 0.17, "effective_density_of_conduction_states_at_300_K_per_cm3": 1.8e+18, "conduction_bottom_at": "Γ", "distance_to_the_next_conduction_band_eV": 1.1, "hole_mass_mₑ": 1.4, "hole_masses_by_direction_mₑ": {"at 4° from c": 0.79, "along b": 1.8, "at 4° from the normal to the bc plane": 3.6}, "hole_density_of_states_mass_mₑ": 2.2, "effective_density_of_valence_states_at_300_K_per_cm3": 8.4e+19, "valence_top_at": "Γ", "distance_to_the_next_valence_band_eV": 0.12}, "ground_state": {"method": "r²SCAN", "program": "dft", "energy_above_hull_meV_per_atom": 7, "magnetic_order": "none"}, "notes_on_the_results": {"notes": ["The gap of these bands, 0.88 eV, is well under HSE06's with spin–orbit coupling, 1.53, so a light band's mass is probably too light.", "The remaining notes are on the crystal's structure and ground state.", "Started from a learned potential's guess instead, DFT relaxes the crystal into another form, with space group Cc and 21.77 Å³ per atom, which is 7 meV per atom lower.", "The crystal lies 7 meV per atom above another structure of this formula, one from our own calculations in space group Cc too but with its atoms arranged differently."], "on_the_method": {"known_error": "These bands' gap is far from HSE06's, which our tests don't cover, and a light band's mass can then be off by a factor of two or more."}}, "run_times": {"this_property": ["r²SCAN single point with band energies, 6 runs (12 atoms, 96 k-points): from 12 s (bands at 64 k-points) to 31 s (bands at 320 k-points) on 16 vCPUs (AMD EPYC), summing to 2.4 min.", "BoltzTraP2, band interpolation and Boltzmann transport (12 atoms, 4 bands, 686 irreducible k-points): 34 s on 4 vCPUs (AMD EPYC).", "Together these used 40 vCPU-minutes."]}}